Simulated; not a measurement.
{"fragment": "Ti(N(CH3)2)2(NH)Cl", "formula": "TiC4H13N3Cl", "face": "TiN(100)", "about": "Part of a network of reactions for the thermal atomic layer deposition of TiN on itself. The slab was cut from the crystal at rev-vdW-DF2's lattice (a = 4.230 Å), and is 6.4 Å thick, with its lowest 50% of atoms held and N and Ti outermost. In rev-vdW-DF2 it had the lowest surface energy of 6 endings with the film's own formula, of 6 low-index faces that aren't polar, each in its smallest cell. In rev-vdW-DF2's tests of this slab with Cl, CO and an adatom, a finer k-mesh than the energies' moved an energy of adsorption by up to 0.03 eV (1.4%), a wider cell (where the site was the same) by 0.010 eV (0.5%), and more held layers by 0.12 eV (6.2%), where the percentages are of those energies' mean size. Its low work function can bring the program's warning of density in the vacuum, but 7.5 Å more vacuum moved the energies of NH₃, NH₂ and Br by under 0.001 eV (0.1% of their binding). Vibrations are taken on a rigid slab, so by the reduced mass the stretch of a bond to one of its N, other than H's, can be a quarter or more too low.", "method": "Plane-wave PAW DFT. rev-vdW-DF2 made the structures and vibrations, from starts that learned potentials proposed, and r²SCAN+rVV10, optB88-vdW and RPBE are single points on those structures. optB88-vdW is close kin to rev-vdW-DF2, so their agreement shows little, and RPBE has no dispersion, so it binds large fragments too weakly. A star marks what is adsorbed. Each fragment is alone in its cell on a clean face, where a film that grows is crowded and rough. Energies are electronic, with no zero-point energy unless they say so. The slab is Ti48N48, with its lowest 48 atoms held, in a cell of 1.07 nm² by 25 Å, with a dipole correction. Its k-mesh is 2×2 shifted for structures and 3×3 for energies, which are extrapolated from a Gaussian smearing of 0.2 eV. Each energy had a search for lower electronic states. rev-vdW-DF2's also tested for a magnet, and the other methods have spin only where it found one. Free molecules and solids were relaxed in rev-vdW-DF2 too, in cells and meshes of their own, and each method has one cutoff for them and the slab. Atoms count as bonded within 1.22 times the sum of their covalent radii plus 0.1 Å, and hollows of different stacking aren't told apart. Wavenumbers are with the slab held still, so by the reduced mass the stretch of a bond to one of its atoms is too low, by up to about half where that atom is much the lighter.", "search": "The learned potential PET-MAD relaxed 112 starts, which were made by docking it at random sites. It then tried 96 changes to the lowest. Another learned potential relaxed 144 more starts. DFT relaxed 2 of the proposed structures.", "known_errors": ["Against 9 binding energies of H, O and small molecules on Ru, Rh and Ir, derived from measurements, the mean absolute error was 0.33 eV (29% of the mean size) in rev-vdW-DF2, 0.49 (43%) in r²SCAN+rVV10, 0.33 (29%) in optB88-vdW and 0.29 (25%) in RPBE. In rev-vdW-DF2, all of them were too strong. RPBE's error is mostly that of NH₃ and two alkanes, which it binds too weakly or not at all. In rev-vdW-DF2, 7 differences between them of over 0.2 eV (0.61 on average) were 25% off, and 100% had the right sign. So rev-vdW-DF2 missed our pass mark (0.2 eV and 25%, with differences under 50% off and 85% right in sign). Trends between faces are barely tested. No measured case had a halogen, a precursor or a large ligand, or was on Mo or a compound.", "In all 26 whole reactions that were checked against tabulated enthalpies (of metal halides, carbonyls and RuO₄), all four methods put the way from the gaseous precursor to the film too far uphill, by a mean 1.6 to 1.9 eV a molecule (47% to 57% of the mean size). Their spread doesn't show this error, and how it's shared among the steps is unknown.", "A random 75 early fragments were searched again, about three times as hard and from another seed. In rev-vdW-DF2 that found a state over 0.1 eV lower (3% of a mean formation energy) in 6 of them, by at most 0.8 eV. The larger ones among them had had about 50 to 65 starts on PET-MAD, where later ones have 112."], "formation_energy_eV": {"reaction": "Ti(solid) + 4 CH4(g) + 3 NH3(g) + HCl(g) → Ti(N(CH3)2)2(NH)Cl* + 6.5 H2(g)", "rev-vdW-DF2": -2.23, "r²SCAN+rVV10": -2.47, "optB88-vdW": -2.79, "RPBE": 1.42, "range": "4.21 eV, 189% of their mean size (0.56 eV without RPBE)", "signs": "differ, but only by RPBE's"}, "in_rev-vdW-DF2": {"bonded": "Ti to 1 N and 4 Ti; N to 1 Ti (×3); Cl to 1 Ti", "bonds_to_the_slab_Å": {"Ti1–N(s)": [1.95], "Ti1–Ti(s)": [2.84, 2.98, 2.98, 3.1], "N6–Ti(s)": [2.23], "N15–Ti(s)": [2.23], "Cl20–Ti(s)": [2.57], "N21–Ti(s)": [2.03]}, "own_bonds_Å": {"Ti1–N6": 2.19, "C2–N6": 1.47, "N6–C7": 1.47, "Ti1–N15": 2.19, "C11–N15": 1.47, "N15–C16": 1.47, "Ti1–Cl20": 2.46, "Ti1–N21": 1.85}, "bader_charge_e": -0.97, "bader_charges_e": {"Ti1": 1.84, "C2": 0.3, "N6": -1.14, "C7": 0.31, "C11": 0.3, "N15": -1.14, "C16": 0.31, "Cl20": -0.7, "N21": -1.27}, "work_function_eV": {"clean": 3.17, "with_it": 3.46}, "d_band_centre_of_the_bonded_atoms_when_clean_eV": 0.79, "largest_move_of_a_slab_atom_Å": 0.24, "wavenumbers_cm-1": "86 103 109 145 162 167 168 190 201 211 240 251 259 270 275 294 300 315 322 336 350 397 402 443 481 502 504 569 687 906 915 1010 1011 1063 1064 1092 1094 1106 1110 1190 1191 1362 1363 1389 1391 1418 1418 1432 1433 1439 1440 1448 1451 2789 2792 2818 2821 2883 2885 2891 2892 3048 3049 3055 3057 3406", "poses_and_their_eV_above_it_on_the_structures_mesh": [["Ti to 1 N and 4 Ti; N to 1 Ti (×3); Cl to 1 Ti", 0.0], ["Ti to 1 N and 4 Ti; N to 1 Ti (×3)", 0.37]], "structure_Å": "Ti1 0.00 0.00 2.01; C2 -2.61 -1.77 2.80; H3 -3.69 -1.90 2.56; H4 -2.05 -2.63 2.42; H5 -2.53 -1.77 3.91; N6 -2.12 -0.51 2.23; C7 -2.98 0.54 2.79; H8 -4.05 0.35 2.54; H9 -2.93 0.56 3.90; H10 -2.70 1.53 2.41; C11 3.09 -0.63 2.80; H12 2.90 -1.64 2.42; H13 3.02 -0.66 3.90; H14 4.14 -0.34 2.56; N15 2.15 0.35 2.23; C16 2.55 1.65 2.79; H17 3.61 1.87 2.54; H18 2.49 1.64 3.90; H19 1.90 2.45 2.42; Cl20 0.47 -2.36 2.54; N21 -0.36 1.81 2.09; H22 -0.52 2.58 2.75; Ti(s) -0.41 2.03 0.07; Ti(s) 2.17 0.32 0.00; Ti(s) -2.13 -0.55 0.00; Ti(s) 0.46 -2.28 -0.04; N(s) 0.02 -0.12 0.07"}, "run_times": ["a search for a fragment's poses with the learned potential PET-MAD (118 atoms): 730 s on 16 vCPUs (AMD EPYC).", "relaxations with a learned potential, and not DFT (118 atoms): 22 s on one shared H100.", "rev-vdW-DF2 relaxation of a slab, 3 runs (96 to 118 atoms): 72 to 384 s each on 16 vCPUs (AMD EPYC, Intel Xeon).", "rev-vdW-DF2 single point on a slab, with a search for lower electronic states, 3 runs (96 to 118 atoms): 53 to 947 s each on 16 vCPUs (AMD EPYC, Intel Xeon).", "r²SCAN+rVV10 single point on a slab, with a search for lower electronic states, 2 runs (96 to 118 atoms): 141 to 354 s each on 16 vCPUs (AMD EPYC).", "optB88-vdW single point on a slab, with a search for lower electronic states, 2 runs (96 to 118 atoms): 53 to 60 s each on 16 vCPUs (AMD EPYC).", "RPBE single point on a slab, with a search for lower electronic states, 2 runs (96 to 118 atoms): 101 to 125 s each on 16 vCPUs (Intel Xeon).", "rev-vdW-DF2 force constants of an adsorbate by finite differences in the DFT code, 4 runs (118 atoms): 795 to 3,381 s each on 16 vCPUs (AMD EPYC, Intel Xeon)."]}